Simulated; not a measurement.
{"formula": "Mn(OH)2", "space_group": "P-3m1", "property": "relaxed structure and formation energy", "method": {"name": "r²SCAN+U+rVV10 (U = 1.7 eV on Mn)", "program": "dft", "known_error": "On oxides and halides with a U in our tests, it missed measured formation enthalpies by 0.03 eV per atom and volumes by 2% on average. Its competing phases and elements may have used any of our builds. Put on one zero, their energies agreed within 0.13 meV per atom in nine of ten, but about one magnetic run in fifty ended in another state."}, "notes": ["The hull is built from a list of measured and predicted phases of these elements, in the same method. Most of those were relaxed by a learned potential and then loosely by DFT, which in a few left the potential's cell as it was.", "The energies of the metals with a U, and of O₂, F₂ and Cl₂, each have a shift that is fitted to measured formation enthalpies.", "The formation energy leaves out zero-point energy, which matters with so much hydrogen.", "The formation energy is relative to Mn's fitted energy, O₂'s fitted energy and H₂ molecules.", "Its gap is called direct or indirect in the zone of the magnetic cell, which is 4 times as large as the crystal's primitive cell and folds its bands.", "In our tests on oxides of divalent Mn or Ni, the gap in r²SCAN with a U was mostly too narrow, by up to 1.8 eV.", "r²SCAN+U+rVV10 can choose the wrong magnetic order, or give one to a crystal that really has none."], "caution": "Some of these results are doubtful; see the notes after them.", "values": {"formation_energy_eV_per_atom": -1.466, "energy_above_hull_meV_per_atom": 0, "band_gap_eV": 2.43, "gap_is_direct": false, "least_direct_gap_eV": 2.48, "density_g_per_cm3": 3.38, "volume_Å3_per_atom": 8.75, "magnetic_order": "antiferromagnetic", "kind_of_order_is_decided_in_this_method": true, "net_moment_μB_per_formula_unit": 0.0, "dimensions_of_bonding": 2, "is_polar": false, "nearest_neighbours_Å": {"O–H": 0.96, "Mn–O": 2.2}, "neighbours": {"Mn": "6 O at 2.20 Å [MnO₆ octahedron, angles 82 to 98°]", "O": "1 H at 0.96 Å and 3 Mn at 2.20 Å", "H": "1 O at 0.96 Å, facing 3 O at 2.42 Å (O–H···O 128°)"}, "shortest_distances_of_other_pairs_Å": {"Mn–Mn": 3.32}, "lowest_mixture_of_other_formulas": [{"formula": "H2O", "space_group": "R-3", "share_of_atoms": 0.6, "formation_energy_eV_per_atom": -1.085, "structure_is_from": "the Materials Project"}, {"formula": "MnO", "space_group": "Fm-3m", "share_of_atoms": 0.4, "formation_energy_eV_per_atom": -1.976, "structure_is_from": "the Materials Project"}], "energy_above_that_mixture_meV_per_atom": -24}, "measured": ["Measured: density 3.258 g/cm³ (pyrochroite, 291 K, specific gravity).", "Measured: density 3.25 g/cm³ (pyrochroite).", "Measured: density 3.258 g/cm³.", "Measured: formation enthalpy -163.4 kcal/mol (298 K).", "Measured: formation enthalpy -695 kJ/mol, or -1.44 eV/atom (298 K).", "Measured: formation enthalpy -1.441 eV/atom (298 K, precipitated).", "Measured: volume 8.20 Å³/atom (300 K, diffraction)."], "structure": {"cell": {"a": 3.316, "c": 4.593}, "sites": [["Mn", "1a", 0, 0, 0], ["O", "2d", "1/3", "2/3", 0.2344], ["H", "2d", "1/3", "2/3", 0.4444]], "relaxed_in": "r²SCAN+U+rVV10 (U = 1.7 eV on Mn)", "before_relaxation": {"source": "a calculated one from the Materials Project", "space_group": "P-3m1", "cell": {"a": 3.316, "c": 4.626}, "sites": [["Mn", "1a", 0, 0, 0], ["O", "2d", "1/3", "2/3", 0.2318], ["H", "2d", "1/3", "2/3", 0.4409]]}}, "notes_on_the_results": {"notes": ["A learned potential took the relaxation's first steps, and DFT finished it. Its relaxation looked for no distortion of lower symmetry, except any that an order of spins or orbitals brings. A separate calculation of its harmonic phonons, in the same method, gave an imaginary mode. That may mean that the crystal would distort at 0 K, but in a metal or a magnet it can also be only an error of that calculation. These values are for the structure as given.", "Through its 6 O, Mn shares edges with 6 Mn.", "The strongest bonds, judged by their lengths, form layers, and the shortest contact between those is H–H at 1.98 Å. Between atoms other than H it is O–O at 3.10 Å.", "No other structure of this formula was found to lie lower.", "The relaxed crystal is itself among the listed phases, one from the Materials Project, and the Materials Project or the COD lists a sample in its space group.", "Occupations of the d shells' natural orbitals, out of 1 for each spin, with U = 1.7 eV on Mn: Mn, majority 1.00 × 3, 0.99 × 2 and minority 0.09 × 2, 0.02 × 2, 0.01."]}, "run_times": {"relaxation_and_ground_state": ["r²SCAN+U+rVV10 single point, 6 runs (spin-polarised): from 6 s (10 atoms, 144 k-points, light settings) to 7 s (5 atoms, 240 k-points) on 4 vCPUs (AMD EPYC), summing to 37 s.", "r²SCAN+U+rVV10 single point, 2 runs (20 atoms, spin-polarised, light settings): 5 s (72 k-points) and 6 s (60 k-points) on 16 vCPUs (AMD EPYC).", "r²SCAN+U+rVV10 relaxation (5 atoms, 240 k-points, spin-polarised, 7 steps): 10 s on 4 vCPUs (AMD EPYC).", "r²SCAN+U+rVV10 relaxation, 4 runs (spin-polarised): from 6 s (5 atoms, 972 k-points, 2 steps) to 17 s (20 atoms, 288 k-points, 5 steps) on 16 vCPUs (AMD EPYC), summing to 47 s.", "r²SCAN+U+rVV10 single point with band energies, 2 runs (20 atoms, 288 k-points, spin-polarised): 16 s (bands at 30 k-points) and 21 s (bands at 122 k-points) on 16 vCPUs (AMD EPYC).", "Together these used 28 vCPU-minutes."]}}